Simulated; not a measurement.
{"formula": "Sc2SbS", "space_group": "R3m", "property": "electric field gradients and quadrupole couplings", "method": {"name": "r²SCAN", "program": "dft", "known_error": "In our tests on 74 crystals, 83 quadrupole couplings of various elements lay typically 10% from the measured ones, and within 25% four times in five, though small ones can be far off."}, "notes": ["The gradients are for atoms at rest. Vzz is the tensor's principal value of largest size. A coupling is the size of eQVzz/h, for the isotope's tabulated quadrupole moment Q (Stone, IAEA, INDC(NDS)-0833, 2021). A site's number counts its element's sites in the structure's order.", "Spin–orbit coupling is left out, which can move the gradients at and beside Sb. In our tests it moved some heavy elements' by next to nothing, and Bi's in Bi₂Se₃ by over half."], "caution": "Some of these results are doubtful; see the notes after them.", "structure": {"cell": {"a": 3.821, "c": 20.301}, "sites": [["Sc", "3a", 0, 0, 0], ["Sc", "3a", 0, 0, 0.1879], ["Sb", "3a", 0, 0, 0.4268], ["S", "3a", 0, 0, 0.5972]], "relaxed_in": "r²SCAN", "starting_structure": "a calculated one from the Alexandria database"}, "values": {"sites": {"Sc1": {"Vzz_1e21_V_per_m2": -0.52, "asymmetry": 0.0, "isotope": "45Sc", "quadrupole_coupling_size_MHz": 2.78, "highest_NQR_line_MHz": 0.595}, "Sc2": {"Vzz_1e21_V_per_m2": -1.19, "asymmetry": 0.0, "isotope": "45Sc", "quadrupole_coupling_size_MHz": 6.33, "highest_NQR_line_MHz": 1.36}, "Sb": {"Vzz_1e21_V_per_m2": -3.97, "asymmetry": 0.0, "Vzz_axis": "along c", "isotope": "121Sb", "quadrupole_coupling_size_MHz": 52.2, "highest_NQR_line_MHz": 15.6}, "S": {"Vzz_1e21_V_per_m2": -1.64, "asymmetry": 0.0, "isotope": "33S", "quadrupole_coupling_size_MHz": 2.76, "highest_NQR_line_MHz": 1.38}}}, "ground_state": {"method": "r²SCAN", "program": "dft", "energy_above_hull_meV_per_atom": 129, "magnetic_order": "none"}, "notes_on_the_results": {"notes": ["By Löwdin's projections, Sb's p orbital along the axis of Vzz holds 1.38 electrons, and the two across it 1.30 each on average. These counts move charge from anions to cations, so they compare only between sites with like neighbours, and to about 0.03 electron. In our tests an imbalance of under 0.2 electron followed the gradient poorly.", "At Sc1, Sc2 and S, a coarser mesh of k-points may change the gradient by up to a quarter, or by 0.04 × 10²¹ V/m² where it is small.", "The remaining notes are on the crystal's structure and ground state.", "The crystal lies 129 meV per atom above another structure of this formula, one from OQMD in space group Pnma."]}, "run_times": {"this_property": ["r²SCAN single point with electric field gradients, 2 runs (4 atoms): 14 s (5,324 k-points) and 36 s (13,500 k-points) on 16 vCPUs (Intel Xeon).", "r²SCAN single point (4 atoms, 2,916 k-points): 22 s on 4 vCPUs (AMD EPYC).", "Together these used 15 vCPU-minutes."]}}